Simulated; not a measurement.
{"material": "amorphous SiO₂/largely crystalline HfO₂ with an oxide layer of 50% Pr and 50% Ti, at 3.6×10¹⁴ cations/cm²", "family": "thinner and thicker dipole layers between amorphous silica and largely crystalline hafnia", "design": {"dopant": "Pr", "codopant": "Ti", "share": 50, "cations": 4}, "added_cations_1e14_per_cm2": {"Pr": 1.81, "Ti": 1.81}, "method": "Learned potentials made this structure. NEP89 quenched the two films, and PET-MAD relaxed them, and then, with every mass set to 25 u, melted the middle of the stack at 5000 K, held it at 3200 K for 4.5 ps, cooled it to 1400 K in 9 ps and then to 100 K, and relaxed it. r²SCAN in our DFT code at 500 eV (PAW, Γ point, dipole correction) then relaxed it for up to 12 steps, towards 0.12 eV/Å. Atoms tagged 0 stayed where the potentials put them, and those tagged 2 moved as one body. The undoped stacks' and crystalline oxides' values were calculated beforehand in our DFT code, with the same PAW files. A threshold shift is the vacuum step of a blank, which is the same stack with a layer of HfO₂, less this stack's. The learned potential is poor for open 4f shells, so it melted La in place of Pr, and only the DFT relaxation tells the two apart. There Pr is trivalent, with its 4f electrons held in the core, so their levels are left out of the gap. The blank's layer has as many cations as this one. What HSE06 adds to the blank is taken from a blank with eight. No cell was tested for whether bonds still join the silica to the hafnia.", "check_against_measurements": "At this dose the method failed its check. With La, Al and Y, mean shifts from the blank were 0.165 V off, where predicting no shift gives 0.166, though the three came out in the measured order. From the stack with no layer, which wasn't the check's zero, they were 0.05 V off. The measured values were interpolated or scaled from other doses, and the other elements and quantities are unchecked at this one. No measured shift was compared for Pr. Measured with Ti alone, in other stacks: about +0.25 V for 1 nm of its oxide (Maeng et al., Applied Physics Letters 96, 082905, 2010).", "limits": "There is no silicon channel, gate metal or fixed charge, and the layer was put at the interface by hand. The potentials have no explicit long-range electrostatics. PET-MAD's energies favour large dipoles more than r²SCAN's do, so it probably exaggerates differences between layers. The slab's free faces can set its gap. The melt's height is fixed by an assumed volume for each oxide, which the added thickness mostly repeats.", "note": "This is one small glass. Its step scatters from glass to glass by 0.6 to 1.2 V, depending on the layer, so only the mean of many is a prediction. A state's shares are as our DFT code divides it among the atoms, and another division would give other shares.", "caution": "Some of these results are doubtful; see the notes after them.", "zero_of_the_shifts": "The blank only adds HfO₂ to HfO₂, which should shift nothing, yet its vacuum step lies 0.21 ± 0.05 V from that of the stack with no layer, for an unknown cause. So the zero of these shifts is unsure by about that much, and those from the blank were mostly more negative than the measured ones.", "threshold_shift_of_all_cells_V": {"mean": -0.266, "standard_error": 0.067, "cells": 128, "mean_from_the_stack_with_no_layer": -0.053}, "r2SCAN": {"vacuum_step_hafnia_less_silica_eV": -2.269, "slab_gap_eV": 2.806, "highest_filled_state_shares": {"O": 0.95, "Si": 0.03, "Hf": 0.01, "Pr": 0.0, "Ti": 0.0}, "lowest_empty_state_shares": {"O": 0.19, "Si": 0.0, "Hf": 0.03, "Pr": 0.0, "Ti": 0.77}, "threshold_shift_V": 0.278, "largest_force_left_eV_per_angstrom": 0.072, "dopants": {"Pr": {"effective_coordination_number": 6.4, "oxygen_bond_angstrom": 2.443, "share_of_its_oxygens_on_Si": 0.47, "share_of_its_oxygens_on_Hf": 0.73}, "Ti": {"effective_coordination_number": 4.73, "oxygen_bond_angstrom": 1.911, "share_of_its_oxygens_on_Si": 0.1, "share_of_its_oxygens_on_Hf": 0.9}}, "Si_O_Si_bridges": 43, "oxygens_on_one_Si": 10, "O_O_bonds": 0}, "structure_from_the_learned_potentials": {"cell_angstrom": [10.5, 10.5, 28.0], "elements": "O O O Si O Si O Si O O O Si Si O Si O Si O O Si O O O Si Si O O O Si Si O Si O Si O Si O Si O Si O O Si O Si O O O O Si O O O O O O O O O O Si O Si O Si O O O O O Si O Hf Hf O Hf O O O O O O Hf O Hf Hf O Hf O Hf O O O O O Hf Hf Hf O O Hf O Hf O O O O Hf Hf O O O Hf O O O Hf O O Hf O O O Hf O O O O O O Hf O Hf O O O Hf O O Hf O O Hf O O O Pr O O O Ti Ti O Pr O", "tags": "11101001101000111110100100000011100101010110010010110101001111001000111022211212212212111122111211121212112121212212112221222121211121221212122111111111111", "positions_angstrom": [[2.495, 5.917, 10.147], [5.054, 2.485, 13.847], [4.866, 0.358, 10.066], [3.048, 6.274, 8.66], [5.709, 5.622, 9.891], [3.704, 4.766, 6.195], [3.866, 1.414, 7.706], [4.434, 0.915, 13.967], [9.865, 8.296, 12.783], [5.513, 8.206, 5.581], [7.57, 1.995, 12.659], [8.765, 9.824, 6.513], [5.03, 0.634, 8.522], [2.208, 0.648, 5.757], [3.752, 10.319, 11.091], [4.152, 8.846, 11.576], [5.621, 7.094, 9.202], [6.738, 9.152, 12.606], [8.367, 1.42, 10.066], [8.962, 6.721, 6.704], [3.14, 5.43, 12.671], [8.94, 5.704, 7.984], [10.147, 10.12, 5.669], [1.986, 5.215, 11.53], [7.987, 1.631, 8.5], [7.657, 6.452, 5.734], [0.04, 3.918, 9.141], [5.44, 9.821, 7.631], [5.764, 9.775, 6.024], [8.961, 4.293, 8.781], [4.03, 0.735, 12.391], [5.672, 8.336, 11.782], [0.833, 1.501, 9.504], [3.611, 1.467, 6.105], [2.461, 5.691, 5.592], [3.874, 6.554, 13.583], [8.666, 0.412, 7.703], [8.769, 1.594, 11.609], [1.766, 6.825, 7.839], [1.093, 10.388, 9.343], [6.324, 6.992, 7.778], [8.026, 4.354, 10.076], [6.39, 3.053, 13.062], [6.371, 1.542, 8.573], [6.106, 6.777, 6.172], [9.888, 8.998, 17.812], [8.414, 3.063, 7.851], [5.112, 5.533, 5.769], [2.507, 10.198, 10.085], [1.471, 6.856, 6.23], [6.269, 8.083, 10.285], [0.047, 9.54, 10.275], [4.819, 0.511, 5.429], [0.62, 7.687, 15.121], [8.879, 8.308, 7.109], [5.975, 3.792, 11.688], [3.632, 4.993, 7.816], [3.628, 3.132, 5.783], [1.36, 9.919, 12.583], [10.004, 2.643, 11.535], [10.433, 9.522, 11.916], [3.028, 7.821, 14.056], [1.202, 9.896, 6.175], [1.726, 8.403, 5.696], [6.789, 4.973, 10.911], [1.096, 9.805, 7.78], [4.09, 7.516, 8.859], [7.354, 10.024, 5.696], [9.294, 0.198, 12.269], [1.806, 3.638, 11.077], [0.573, 2.902, 10.319], [10.402, 6.494, 5.963], [4.14, 9.354, 22.137], [9.397, 9.349, 22.15], [5.286, 0.601, 22.571], [3.253, 9.306, 18.426], [1.632, 4.12, 18.886], [0.36, 2.349, 20.753], [1.718, 0.523, 18.854], [5.612, 5.853, 20.752], [5.283, 4.104, 22.567], [4.645, 9.274, 16.93], [4.136, 5.85, 22.137], [8.142, 2.349, 20.566], [1.802, 9.44, 14.448], [1.478, 0.601, 21.035], [4.127, 4.098, 18.204], [0.719, 7.577, 17.125], [4.219, 0.609, 18.636], [8.101, 5.658, 18.383], [0.363, 9.351, 20.754], [8.138, 5.853, 20.566], [1.272, 2.371, 16.971], [9.2, 3.814, 17.748], [4.412, 7.293, 18.303], [1.472, 7.6, 21.031], [5.545, 0.599, 16.962], [2.97, 2.313, 18.318], [6.957, 4.077, 18.99], [2.846, 0.606, 22.51], [0.489, 0.43, 17.131], [0.04, 7.595, 22.565], [3.132, 5.768, 18.53], [5.282, 7.601, 22.568], [1.958, 5.868, 16.918], [6.784, 5.843, 16.917], [8.101, 0.601, 22.528], [6.818, 6.155, 13.896], [4.137, 2.35, 22.139], [4.731, 5.77, 14.74], [2.885, 5.847, 20.548], [9.31, 0.846, 18.148], [1.474, 4.099, 21.032], [2.891, 9.362, 20.55], [3.06, 0.457, 14.698], [5.618, 9.354, 20.758], [7.969, 2.358, 18.418], [6.509, 7.817, 15.082], [2.843, 4.102, 22.506], [9.394, 2.347, 22.149], [0.358, 5.848, 20.749], [7.343, 7.692, 18.754], [8.097, 7.602, 22.523], [6.728, 4.102, 21.048], [0.039, 4.098, 22.567], [6.921, 0.543, 18.925], [2.89, 2.349, 20.549], [6.874, 2.174, 16.791], [2.843, 7.603, 22.5], [9.913, 6.166, 17.676], [6.058, 7.804, 16.998], [0.21, 4.944, 15.082], [9.392, 5.847, 22.148], [7.293, 9.548, 16.92], [8.096, 4.1, 22.522], [8.146, 9.359, 20.567], [0.5, 4.339, 16.959], [0.044, 0.598, 22.57], [1.825, 7.641, 18.906], [6.732, 0.602, 21.052], [1.926, 9.339, 16.85], [5.617, 2.351, 20.759], [6.727, 7.602, 21.049], [4.126, 2.042, 16.638], [7.426, 5.956, 12.003], [0.653, 5.797, 12.269], [5.359, 3.93, 16.123], [0.102, 10.41, 15.268], [8.689, 6.623, 14.348], [6.927, 4.129, 14.174], [10.418, 6.378, 13.912], [8.273, 9.598, 18.484], [5.234, 6.99, 12.679], [8.149, 9.391, 14.278], [5.65, 0.285, 14.867]]}, "structure_after_r2SCAN": {"cell_angstrom": [10.5, 10.5, 28.0], "elements": "O O O Si O Si O Si O O O Si Si O Si O Si O O Si O O O Si Si O O O Si Si O Si O Si O Si O Si O Si O O Si O Si O O O O Si O O O O O O O O O O Si O Si O Si O O O O O Si O Hf Hf O Hf O O O O O O Hf O Hf Hf O Hf O Hf O O O O O Hf Hf Hf O O Hf O Hf O O O O Hf Hf O O O Hf O O O Hf O O Hf O O O Hf O O O O O O Hf O Hf O O O Hf O O Hf O O Hf O O O Pr O O O Ti Ti O Pr O", "tags": "11101001101000111110100100000011100101010110010010110101001111001000111022211212212212111122111211121212112121212212112221222121211121221212122111111111111", "positions_angstrom": [[2.519, 5.894, 10.138], [5.089, 2.417, 13.788], [4.874, 0.3, 10.051], [3.048, 6.274, 8.66], [5.71, 5.601, 9.88], [3.704, 4.766, 6.195], [3.866, 1.414, 7.706], [4.443, 0.847, 13.884], [9.789, 8.179, 12.61], [5.513, 8.206, 5.581], [7.591, 1.908, 12.61], [8.765, 9.824, 6.513], [5.03, 0.634, 8.522], [2.208, 0.648, 5.757], [3.738, 10.266, 11.044], [4.126, 8.795, 11.551], [5.617, 7.075, 9.19], [6.695, 9.188, 12.524], [8.388, 1.387, 10.051], [8.962, 6.721, 6.704], [3.115, 5.377, 12.647], [8.94, 5.704, 7.984], [10.147, 10.12, 5.669], [2.0, 5.152, 11.475], [7.987, 1.631, 8.5], [7.657, 6.452, 5.734], [0.04, 3.918, 9.141], [5.44, 9.821, 7.631], [5.764, 9.775, 6.024], [8.961, 4.293, 8.781], [3.991, 0.714, 12.325], [5.659, 8.31, 11.744], [0.817, 1.481, 9.488], [3.611, 1.467, 6.105], [2.461, 5.691, 5.592], [3.929, 6.463, 13.525], [8.666, 0.412, 7.703], [8.81, 1.536, 11.582], [1.766, 6.825, 7.839], [1.08, 10.375, 9.316], [6.324, 6.992, 7.778], [8.028, 4.308, 10.072], [6.429, 2.972, 12.996], [6.371, 1.542, 8.573], [6.106, 6.777, 6.172], [9.944, 8.823, 17.597], [8.414, 3.063, 7.851], [5.112, 5.533, 5.769], [2.492, 10.174, 10.05], [1.471, 6.856, 6.23], [6.278, 8.06, 10.261], [0.016, 9.498, 10.191], [4.819, 0.511, 5.429], [0.676, 7.555, 14.899], [8.879, 8.308, 7.109], [5.985, 3.754, 11.66], [3.632, 4.993, 7.816], [3.628, 3.132, 5.783], [1.364, 9.732, 12.474], [10.024, 2.608, 11.53], [10.412, 9.424, 11.815], [3.147, 7.749, 14.044], [1.202, 9.896, 6.175], [1.726, 8.403, 5.696], [6.792, 4.941, 10.879], [1.096, 9.805, 7.78], [4.09, 7.516, 8.859], [7.354, 10.024, 5.696], [9.342, 0.14, 12.238], [1.839, 3.578, 11.038], [0.575, 2.88, 10.294], [10.402, 6.494, 5.963], [4.206, 9.184, 21.897], [9.463, 9.179, 21.909], [5.353, 0.431, 22.331], [3.293, 9.158, 18.206], [1.675, 3.964, 18.652], [0.427, 2.179, 20.512], [1.769, 0.356, 18.629], [5.678, 5.683, 20.512], [5.349, 3.934, 22.326], [4.71, 9.14, 16.767], [4.202, 5.68, 21.896], [8.209, 2.179, 20.326], [1.877, 9.315, 14.317], [1.544, 0.431, 20.794], [4.176, 3.953, 18.015], [0.766, 7.406, 16.898], [4.254, 0.465, 18.446], [8.162, 5.496, 18.141], [0.43, 9.18, 20.514], [8.204, 5.682, 20.325], [1.31, 2.212, 16.746], [9.251, 3.656, 17.505], [4.452, 7.118, 18.076], [1.539, 7.43, 20.79], [5.6, 0.463, 16.8], [3.011, 2.169, 18.091], [7.01, 3.916, 18.742], [2.913, 0.436, 22.27], [0.53, 0.28, 16.923], [0.106, 7.425, 22.324], [3.16, 5.609, 18.286], [5.348, 7.431, 22.328], [1.994, 5.7, 16.662], [6.869, 5.702, 16.658], [8.167, 0.431, 22.288], [6.85, 6.054, 13.842], [4.203, 2.18, 21.899], [4.781, 5.646, 14.662], [2.952, 5.677, 20.307], [9.361, 0.671, 17.949], [1.54, 3.929, 20.792], [2.958, 9.192, 20.309], [3.073, 0.371, 14.615], [5.684, 9.184, 20.517], [8.044, 2.205, 18.188], [6.472, 7.753, 14.91], [2.909, 3.932, 22.265], [9.461, 2.176, 21.909], [0.424, 5.678, 20.509], [7.393, 7.521, 18.54], [8.164, 7.431, 22.282], [6.794, 3.931, 20.808], [0.106, 3.928, 22.326], [6.968, 0.387, 18.696], [2.956, 2.178, 20.308], [6.945, 2.021, 16.58], [2.91, 7.433, 22.26], [9.982, 5.996, 17.472], [6.093, 7.656, 16.813], [0.164, 4.828, 14.867], [9.458, 5.677, 21.908], [7.365, 9.391, 16.708], [8.163, 3.93, 22.282], [8.213, 9.188, 20.326], [0.537, 4.18, 16.698], [0.11, 0.428, 22.329], [1.872, 7.471, 18.671], [6.798, 0.432, 20.811], [1.968, 9.182, 16.633], [5.683, 2.181, 20.518], [6.793, 7.432, 20.809], [4.184, 1.907, 16.459], [7.47, 5.9, 11.972], [0.628, 5.732, 12.129], [5.453, 3.783, 15.986], [0.102, 10.245, 15.09], [8.682, 6.639, 14.323], [7.006, 4.024, 14.106], [10.375, 6.301, 13.742], [8.34, 9.436, 18.261], [5.263, 6.917, 12.603], [8.195, 9.26, 14.146], [5.67, 0.189, 14.737]]}, "notes_on_the_results": {"known_limit": "Where our DFT code holds a lanthanide's 4f shell in the core, it uses pslibrary's PAW files with an added f projector. That projector was set by agreement with VASP, so a repeat in VASP isn't wholly independent. "}, "run_times": ["melt and quench of 2 cells with the learned potential PET-MAD, 64 runs (155 atoms): 2,982 to 7,378 s each on 4 vCPUs (AMD EPYC, Intel Xeon).", "r²SCAN relaxation in our DFT code, 128 runs (155 atoms): 131 to 1,157 s each on 16 vCPUs (AMD EPYC, Intel Xeon).", "HSE06 single point in our DFT code, 4 runs (155 atoms): 582 to 663 s each on 16 vCPUs (AMD EPYC)."]}